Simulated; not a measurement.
{"formula": "Sr7CaIr2O12", "space_group": "R32", "property": "band gap", "method": {"name": "HSE06, without phonons or spin–orbit coupling", "program": "The DFT code (and the DFT code for the ground state's spin–orbit coupling)", "known_error": "In our one test on a magnet of a 4d or 5d metal HSE06's gap was about 2 eV wider than the measured one, and in 44 magnetic insulators of 3d metals it missed by 0.7 eV on average."}, "notes": ["The least direct gap is taken within one spin.", "HSE06's band edges were sought on its k-mesh, at points where the ground state's bands lie at or near their edges, and where its own levels pointed to a narrower gap. So a place that symmetry doesn't fix is usually taken from those bands, and is only rough.", "HSE06 with spin–orbit coupling isn't set up here for magnets.", "Spin–orbit coupling, which is left out, may change this gap.", "An atomic sphere holds only a third to three quarters of a 4d or 5d ion's spin.", "Coordinates of k are in the reciprocal axes of the conventional cell.", "The remaining notes are on the crystal's structure and ground state.", "The ground state's two gaps alone don't show whether spin–orbit coupling has inverted the bands.", "The magnetic orders were compared without spin–orbit coupling, which is strong on Ir, and can change which is lowest.", "r²SCAN can choose the wrong magnetic order, or give one to a crystal that really has none."], "caution": "Some of these results are doubtful; see the notes after them.", "values": {"band_gap_eV": 1.38, "gap_type": "indirect", "valence_top_at": "Γ", "conduction_bottom_at": "near k = (0.37, 0, 0.59)", "least_direct_gap_eV": 1.42, "least_direct_gap_at": "Γ", "band_gap_with_spin_orbit_eV": null, "sizes_of_the_largest_moments_within_atomic_spheres_μB": {"Ir": 0.51}}, "structure": {"cell": {"a": 9.754, "c": 11.656}, "sites": [["Sr", "3a", 0, 0, 0], ["Sr", "9d", 0.3655, 0, 0], ["Sr", "9e", 0.6366, 0, 0.5], ["Ca", "3b", 0, 0, 0.5], ["Ir", "6c", 0, 0, 0.2536], ["O", "18f", 0.0251, 0.8442, 0.6434], ["O", "18f", 0.0255, 0.1833, 0.152]], "relaxed_in": "r²SCAN", "starting_structure": "a calculated one from the Materials Project"}, "ground_state": {"method": "r²SCAN", "program": "The DFT code, and the DFT code for spin–orbit coupling, in r²SCAN's locally collinear form", "energy_above_hull_meV_per_atom": 2, "band_gap_eV": 0.15, "band_gap_with_spin_orbit_eV": 0.36, "magnetic_order": "ferromagnetic"}, "notes_on_the_results": {"notes": ["Both edges belong to the minority spin.", "HSE06 can hold up moments and open a false gap in a compound of a 4d or 5d metal that is really a metal, as many ruthenates and molybdates are.", "The remaining notes are on the crystal's structure and ground state.", "A distortion to a lower symmetry strains the crystal by up to 0.8% and shifts atoms by up to 0.04 Å, which is averaged out in the structure that is given.", "Spin–orbit coupling takes the ground state's largest spin moment from 0.47 to 0.11 μB.", "The two runs' gaps are 0.36 eV with the coupling and 0.17 eV without it. The gap with the coupling is given as it stands, so its difference from the ground state's own gap includes the change of PAW data. With the coupling, single spins ended up to 72° from their starting order and axis, so its changes include that.", "With spin–orbit coupling, Ir's spin density can point many ways within each atom, and r²SCAN has no unique form for that. The run with it takes the locally collinear form, which follows the spin's direction at each point. The gap and Ir's spin can depend strongly on that choice, and on the code. The projected form, which is the DFT code's default and takes only the spin along one axis, tends to give narrower gaps, and the multicollinear form wider ones. None is known to be the most accurate."]}, "run_times": {"this_property": ["HSE06 single point with band energies, 2 runs (22 atoms, 3×3×3 k-mesh, spin-polarised): 2.2 min (bands at 5 k-points) and 2.4 min (bands at 9 k-points) on 16 vCPUs (AMD EPYC)."]}}